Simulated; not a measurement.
{"property": "XPS core-level shifts at a defect", "host": "monoclinic ZrO₂", "formula": "ZrO2", "space_group": "P2_1/c", "defect": "Ga on a site of Zr next to Ta on a site of Zr", "symbol": "Ga_Zr–Ta_Zr(0)", "charge": 0, "series": ["Core-level shifts of Ga in monoclinic ZrO₂", "Core-level shifts of Ta in monoclinic ZrO₂", "Core-level shifts of the host's atoms around a guest on a site of Zr next to Ta on a site of Zr in monoclinic ZrO₂"], "method": "Every value is calculated by DFT, and not measured, in the plane-wave PAW program VASP 6.6.1. The cell has 144 sites, on a lattice from r²SCAN in our DFT code, with one mean-value k-point, a cutoff of 410 eV, a finer grid for the density than usual and the PAW files Ga_d_GW, O, Ta_pv and Zr_sv. The start is the lowest state of this charge in an earlier search of many sites, shapes and spins, in r²SCAN and HSE06. Its relaxation is in the meta-GGA r²SCAN, as a closed shell. That state's bonds, charges and core levels are used to choose at most three atoms, within 5.5 Å of the defect. On that structure, r²SCAN, the screened hybrid HSE06 and the GGA PBEsol give each one's binding energy as the difference of two total energies (ΔSCF), without and with a whole core hole. Its electron leaves the cell, the valence electrons relax, and the atoms and the other core electrons are held. The hole has no spin, and there is no spin–orbit coupling. Such an energy holds a constant of the PAW file, so only its shift is given, from a reference in the same supercell. Our own code aligns each cell with the perfect one by its far atoms' core levels, and takes out the potential of a charged defect's images, as Kumagai and Oba's point charges (Phys. Rev. B 89, 195205) in the crystal's calculated static permittivity. Bader charges are from critic2, with the smooth valence density summed in the whole density's basins, so they can differ from all-electron ones. The warm-ups start from neutral atoms' density, which in a charged cell draws a harmless warning from VASP's mixer (BRMIX).", "definitions": "A positive shift is to a higher binding energy. It's that between two peaks of one sample, with one Fermi level, in the limit of few defects. A defect that moves the Fermi level also moves all the peaks together, which isn't counted. A charged defect's own potential is counted, with no screening by free carriers or by a nearby defect of the other sign. The initial-state part is from the Kohn–Sham core level in the ground state, and the screening part is the rest, which is negative where the electrons screen the hole better than at the reference. The final state is the one that an SCF with a closed shell reached, and there are no satellites, widths or intensities. Few atoms lie beside a dilute defect, so a shift doesn't show that its peak could be seen. A small v is a vacancy.", "lab_check": "This method missed its lab check, whose mark was a mean miss of 25%. On 36 shifts of a host's atom with one or two known bonds changed, r²SCAN's mean miss was 0.63 eV, or 56% of the measured shifts' mean size (59% in HSE06 and 52% in PBEsol). Of the 34 that were measured at 0.3 eV or more, it gave 33 the right sign and 1 almost no shift, but it gave the smaller shift of Si–H in silicon the wrong sign. All are lines of O, C, Si, Ge or As, so no metal's line was checked, and none was measured at a lone defect in a bulk crystal. They are of the same bond at a surface, at an interface or in a film, where its strain, screening and charge differ. Our shift was too large in 13 of the 14 where our defect was charged (mostly O–H), and too small in 15 of the 22 where it was neutral. On 6 shifts between two forms of a guest, mostly in heavily doped or implanted samples, r²SCAN's mean miss was 2.55 eV (89%), with every sign right. Most of that miss is from two shifts in SiO₂ between forms of opposite charge, which it made about 2.5 times too large.", "known_error": "In our tests in r²SCAN, a cell about twice as large moved 35 shifts at 16 charged defects by a mean 0.02 eV (1.5% of their mean size) and at most 0.08, and 12 shifts at 6 neutral ones by a mean 0.04 eV (6%) and at most 0.15, at a deep defect in silicon. A cutoff of 600 eV with harder PAW files for the light elements moved 20 shifts by a mean 0.01 eV (0.7%). Like atoms' core levels in the perfect cells differ by up to 0.04 eV, and mostly by under 0.01, so a shift of under 0.1 eV means little. Searching 61 defects again, with three times the random moves, found a lower state at 7 of their 183 stable charges (4%).", "notes": ["In our test on one pair of gas molecules, the frozen core of this PAW file for Ta made the Ta 4f shift 16% larger than all-electron ΔSCF's in PySCF."], "lines": [{"line": "Ga 2p", "atom": "Ga1", "which": "the defect's own Ga", "neighbours_in_r²SCAN": "6 O at 1.92 to 2.22 Å", "Bader_charge_in_r²SCAN_e": 1.99, "against": "the line of Ga_Zr(-1) in the same crystal", "shift_eV": {"r²SCAN": 0.14, "HSE06": 0.15, "PBEsol": 0.14}, "agreement_between_methods": "The three methods agree on the sign. They span 0.01 eV, or 7% of their mean size.", "parts_in_r²SCAN_eV": {"initial_state": 0.14, "screening": 0.0}, "alignment_and_images_included_in_r²SCAN_eV": 0.09, "reference_sites_in_r²SCAN": [{"neighbours": "6 O at 1.93 to 2.25 Å", "Bader_charge_e": 1.99}]}, {"line": "Ta 4f", "atom": "Ta2", "which": "the defect's own Ta", "neighbours_in_r²SCAN": "7 O at 1.94 to 2.28 Å", "Bader_charge_in_r²SCAN_e": 2.94, "against": "the line of Ta_Zr(+1) in the same crystal", "shift_eV": {"r²SCAN": -0.37, "HSE06": -0.39, "PBEsol": -0.36}, "agreement_between_methods": "The three methods agree on the sign. They span 0.03 eV, or 8% of their mean size.", "parts_in_r²SCAN_eV": {"initial_state": -0.38, "screening": 0.01}, "alignment_and_images_included_in_r²SCAN_eV": -0.25, "reference_sites_in_r²SCAN": [{"neighbours": "7 O at 1.94 to 2.22 Å", "Bader_charge_e": 2.95}]}, {"line": "O 1s", "atom": "O7", "which": "the O whose bonds the defect changes most, or one of several such, which is on or near a site of its own, 2.0 Å from the nearest part of the defect", "neighbours_in_r²SCAN": "1 Ga at 2.02 Å, 1 Ta at 2.05 Å and 1 Zr at 2.13 Å", "Bader_charge_in_r²SCAN_e": -1.27, "against": "the line of O on the same kind of site in the perfect crystal", "shift_eV": {"r²SCAN": 0.12, "HSE06": 0.12, "PBEsol": 0.11}, "shift_from_the_mean_line_of_all_its_sites_eV": {"r²SCAN": -0.1, "HSE06": -0.13, "PBEsol": -0.11}, "agreement_between_methods": "The three methods agree on the sign. They span 0.01 eV, or 9% of their mean size.", "parts_in_r²SCAN_eV": {"initial_state": 0.22, "screening": -0.1}, "alignment_and_images_included_in_r²SCAN_eV": -0.15, "reference_sites_in_r²SCAN": [{"share": 0.5, "neighbours": "4 Zr at 2.15 to 2.27 Å", "Bader_charge_e": -1.36, "shift_from_the_mean_eV": 0.22}, {"is_this_atom's": true, "share": 0.5, "neighbours": "3 Zr at 2.05 to 2.16 Å", "Bader_charge_e": -1.3, "shift_from_the_mean_eV": -0.22}]}], "structure_in_r²SCAN": {"shape": "One Ga lies on a 7-fold site of Zr, with 6 O at 1.92 to 2.22 Å. One Ta lies on a 7-fold site of Zr, with 7 O at 1.94 to 2.28 Å. Those two atoms are 3.53 Å apart.", "largest_force_eV_per_Å": 0.04, "triplet_above_the_closed_shell_at_this_structure_and_k_point_eV": 4.2, "nearest_and_most_shifted_atoms": {"columns": "atom, x, y and z (Å from the defect's middle), Bader charge (e), and initial-state shift (eV; Ga 2p, O 1s, Ta 4f and Zr 3d) from its own site in the perfect crystal, or for one of the defect's own atoms from its reference", "rows": ["Ga1 0.154 1.096 -1.376 +1.99 +0.14", "Ta2 -0.154 -1.096 1.377 +2.94 -0.38", "O3 -1.457 2.131 -1.569 -1.29 -0.11", "O4 -1.345 0.262 2.094 -1.26 +0.47", "O5 1.483 -0.270 0.642 -1.27 -0.18", "O6 -1.770 -2.234 1.068 -1.28 +0.31", "O7 -0.799 -0.430 -0.451 -1.27 +0.22", "O8 -0.548 0.330 -3.123 -1.30 -0.15", "O9 0.930 2.299 0.074 -1.34 -0.07", "O10 0.467 -2.564 2.711 -1.33 +0.23", "O11 1.739 -0.026 -2.119 -1.35 -0.20", "O12 0.904 -0.109 3.052 -1.33 +0.14", "O13 1.339 2.600 -2.505 -1.34 -0.18", "O14 0.883 -2.722 0.157 -1.34 -0.02", "Zr15 -2.227 1.457 -3.462 +2.67 -0.13", "Zr16 -2.573 -1.549 -0.835 +2.67 +0.21"]}, "references": {"Ga_Zr(-1)": "One Ga lies on a 7-fold site of Zr, with 6 O at 1.93 to 2.25 Å.", "Ta_Zr(+1)": "One Ta lies on a 7-fold site of Zr, with 7 O at 1.94 to 2.22 Å."}, "primitive_cell_Å": ["5.1534 0.0000 -0.0098", "0.0000 5.2249 0.0000", "-0.8617 0.0000 5.2606"], "supercell_matrix": [[-1, -2, -1], [1, -2, 1], [-2, 1, 1]], "nearest_image_Å": 12.5}, "run_times": ["r²SCAN relaxation in VASP, with core levels and a triplet's single point, 3 runs (144 atoms): 1,175 to 1,251 s each on 16 vCPUs (AMD EPYC, Intel Xeon).", "r²SCAN relaxation of the perfect cell in VASP, with core levels (144 atoms): 244 s on 16 vCPUs (Intel Xeon).", "r²SCAN single point in VASP, and its Bader charges in critic2, 4 runs (144 atoms): 334 to 491 s each on 16 vCPUs (AMD EPYC).", "r²SCAN single points without a core hole and with each, in VASP, from a semilocal warm-up, 4 runs (144 atoms): 399 to 1,403 s each on 16 vCPUs (AMD EPYC, Intel Xeon).", "HSE06 single point without a core hole, in VASP, from a semilocal warm-up, 4 runs (144 atoms): 681 to 1,337 s each on 16 vCPUs (AMD EPYC, Intel Xeon).", "HSE06 single point with a core hole, in VASP, from a semilocal warm-up, 7 runs (144 atoms): 833 to 1,414 s each on 16 vCPUs (AMD EPYC, Intel Xeon).", "PBEsol single points without a core hole and with each, in VASP, from a semilocal warm-up, 4 runs (144 atoms): 292 to 583 s each on 16 vCPUs (AMD EPYC).", "PBEsol single point without a core hole, in VASP, from a semilocal warm-up (144 atoms): 203 s on 16 vCPUs (AMD EPYC)."]}